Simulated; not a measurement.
{"formula": "Cu4Au3", "space_group": "I4/mmm", "property": "electric field gradients and quadrupole couplings", "method": {"name": "r²SCAN", "program": "dft", "known_error": "These runs use's own PAW data, which differ from the ground state's."}, "notes": ["The gradients are for atoms at rest. Vzz is the tensor's principal value of largest size. A coupling is the size of eQVzz/h, for the isotope's tabulated quadrupole moment Q (Stone, IAEA, INDC(NDS)-0833, 2021). A site's number counts its element's sites in the structure's order.", "Spin–orbit coupling is left out, which can move the gradients at and beside Au. In our tests it moved some heavy elements' by next to nothing, and Bi's in Bi₂Se₃ by over half."], "caution": "Some of these results are doubtful; see the notes after them.", "structure": {"cell": {"a": 3.052, "c": 21.214}, "sites": [["Cu", "4e", 0, 0, 0.1315], ["Cu", "4e", 0, 0, 0.4271], ["Au", "2a", 0, 0, 0], ["Au", "4e", 0, 0, 0.296]], "relaxed_in": "r²SCAN", "starting_structure": "a calculated one from the Alexandria database"}, "values": {"sites": {"Cu1": {"Vzz_1e21_V_per_m2": -0.31, "asymmetry": 0.0, "isotope": "63Cu", "quadrupole_coupling_size_MHz": 1.65, "highest_NQR_line_MHz": 0.823}, "Cu2": {"Vzz_1e21_V_per_m2": -0.45, "asymmetry": 0.0, "isotope": "63Cu", "quadrupole_coupling_size_MHz": 2.4, "highest_NQR_line_MHz": 1.2}, "Au1": {"Vzz_1e21_V_per_m2": -7.97, "asymmetry": 0.0, "Vzz_axis": "along c (towards a neighbouring Cu)", "isotope": "197Au", "quadrupole_coupling_size_MHz": 105, "highest_NQR_line_MHz": 52.7}, "Au2": {"Vzz_1e21_V_per_m2": -2.51, "asymmetry": 0.0, "Vzz_axis": "along c (towards a neighbouring Cu)", "isotope": "197Au", "quadrupole_coupling_size_MHz": 33.2, "highest_NQR_line_MHz": 16.6}}}, "ground_state": {"method": "r²SCAN", "program": "dft", "energy_above_hull_meV_per_atom": 31, "magnetic_order": "none"}, "notes_on_the_results": {"notes": ["By Löwdin's projections in the DFT code, Au1's d orbitals hold 9.77 electrons, and dxy + dx²−y² − (dxz + dyz)/2 − dz² is +0.02, with z along the axis of Vzz; Au2's d orbitals hold 9.78 electrons, and dxy + dx²−y² − (dxz + dyz)/2 − dz² is +0.01, with z along the axis of Vzz. These counts move charge from anions to cations, so they compare only between sites with like neighbours, and to about 0.03 electron. A positive imbalance makes Vzz more positive, but uneven p orbitals, which aren't counted, often outweigh it.", "The gradient at Au1 and Au2 is less sure than the known error says. Those of linear gold(I) were 11 to 38% too small, and those of square-planar gold(III) up to 1.9 mm/s off, most of all where the measured one is near zero.", "At Cu1 and Cu2, a coarser mesh of k-points may change the gradient by up to a quarter, or by 0.04 × 10²¹ V/m² where it is small.", "The remaining notes are on the crystal's structure and ground state.", "Another structure of this formula, one from Alexandria in space group Immm, lies 26 meV per atom below the crystal."]}, "run_times": {"this_property": ["r²SCAN single point with electric field gradients (7 atoms, 4,096 k-points): 82 s on 4 vCPUs (Intel Xeon).", "r²SCAN single point with electric field gradients on a coarser k-mesh as a check (7 atoms, 2,048 k-points): 34 s on 4 vCPUs (Intel Xeon).", "r²SCAN single point (7 atoms, 1,024 k-points): 17 s on 4 vCPUs (AMD EPYC).", "Together these used 8.9 vCPU-minutes."]}}